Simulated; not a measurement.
{"formula": "TiFeRuGe", "space_group": "F-43m", "property": "Raman spectrum", "method": {"name": "harmonic modes at Γ, from force constants, Born charges and Raman tensors by perturbation theory in r²SCAN, with Placzek's formula for a powder's areas at 532 nm and 300 K, off resonance", "program": "The DFT code, with our own scripts for the modes, their symmetries and their areas", "known_error": "In our tests on 40 insulators, half of 110 measured Raman lines were met within 1.4%, and nine in ten within 7%."}, "notes": ["Strongest means of largest area. Widths aren't calculated, and a narrow line may stand taller.", "Only a few kinds of bond are examined in naming a mode's motion, so it may also stretch others.", "Stability away from Γ wasn't calculated.", "The remaining notes are on the crystal's structure and ground state.", "r²SCAN puts the magnetic metals Cr, Fe and Co too low in energy beside many of their compounds, so one that has been made can seem unstable, most of all where that element is among its competing phases.", "In an intermetallic compound, boride, carbide or silicide of a transition metal, the gap in r²SCAN can be too wide as well as too narrow."], "caution": "Some of these results are doubtful; see the notes after them.", "values": {"lines_allowed_by_symmetry": 3, "strongest_line_cm-1": null, "strongest_line_percent_of_area": null, "strongest_line_efficiency_1e-9_per_cm_per_sr": null, "total_efficiency_1e-9_per_cm_per_sr": null, "lines": [{"frequency_cm-1": 224, "symmetry": "T2", "area_percent_of_strongest": null, "kinetic_energy_and_motion": "Ge 73%, Ru 15%; stretches Ru–Ge and Fe–Ge"}, {"frequency_cm-1": 267, "symmetry": "T2", "area_percent_of_strongest": null, "kinetic_energy_and_motion": "Ti 60%, Fe 39%"}, {"frequency_cm-1": 273, "symmetry": "T2", "area_percent_of_strongest": null, "kinetic_energy_and_motion": "Ru 48%, Fe 31%, Ti 20%"}], "optical_modes_by_where_symmetry_allows_them": {"Raman and infrared": "3T2"}, "mean_electronic_permittivity": 29.18}, "structure": {"cell": {"a": 5.907}, "sites": [["Ti", "4a", 0, 0, 0], ["Fe", "4c", 0.25, 0.25, 0.25], ["Ru", "4d", 0.75, 0.75, 0.75], ["Ge", "4b", 0.5, 0.5, 0.5]], "relaxed_in": "r²SCAN", "starting_structure": "a calculated one from the Open Quantum Materials Database"}, "ground_state": {"method": "r²SCAN", "program": "dft", "energy_above_hull_meV_per_atom": 84, "magnetic_order": "none"}, "notes_on_the_results": {"notes": ["In r²SCAN the least direct gap is only 0.45 eV, under our limit of 0.7 eV, below which a response of third order depends strongly on the gap, and may not be converged. So the lines' areas are unsettled, and nothing that rests on them counts as a value.", "By the unsettled areas, the line of largest area, at 273 cm⁻¹ and of symmetry T2, has an efficiency of 12399 × 10⁻⁹ per cm and steradian, and 74% of the area of all the transverse lines. Together, they have 16772 × 10⁻⁹ per cm and steradian.", "With a least direct gap of only 0.45 eV in r²SCAN, the Raman strengths are rough, and in our test a gap of 1.2 eV gave ZnO the wrong strongest line. They grow fast as a gap narrows, so any error in the gap shows in them, and a laser of 2.33 eV that is near the real gap, or above it, gives other strengths, by resonance.", "Polar modes are given at their transverse frequencies, with only the Raman area that is scattered within about 15 cm⁻¹ of those. Their longitudinal and oblique waves scatter at other frequencies, up to 350 cm⁻¹, and are left out of the lines, the total and the shares."]}, "run_times": {"this_property": ["r²SCAN DFPT Γ-point phonons, permittivity and Born charges with their ground state (4 atoms, 9×9×9 k-mesh, 14×14×14 k-mesh for the density and further k-points of its own for the field's response): 50 s on 4 vCPUs (Intel Xeon).", "r²SCAN DFPT Raman tensors and χ⁽²⁾ with their ground state (4 atoms, 6×6×6 k-mesh, 10×10×10 k-mesh for the density and further k-points of its own for the field's response): 46 s on 16 vCPUs (AMD EPYC).", "Together these used 16 vCPU-minutes."]}}